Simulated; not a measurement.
{"formula": "In2Te3", "space_group": "P-3m1", "property": "Bader charges", "method": {"name": "r²SCAN+rVV10, with Bader's analysis of the density", "program": "our DFT code", "known_error": "In our tests on over 100 crystals, our DFT code's and VASP's mean charges of an element differed by 0.01 e in the median, and by about 0.3 e at most, in perchlorates, where our DFT code's match a calculation with all the electrons."}, "notes": ["Sites are numbered by element in the order of the structure's list, and are given only where an element's atoms differ by 0.05 e or more.", "A Bader charge is not an oxidation state: in a salt it's usually smaller, and in an alloy it also counts how the atoms share the space.", "Our own script averages the atoms' charges, and gives any maximum of the density on a bond between two like atoms of a non-metal or metalloid to those atoms.", "Electrons between the atoms, as in an electride, count as an atom's unless the density has a maximum there.", "The values leave out spin–orbit coupling."], "caution": "The crystal's structure or ground state is in some doubt; see the notes after the results.", "values": {"mean_charges_e": {"In": 0.86, "Te": -0.57}, "charges_of_unlike_sites_e": {"Te1": -0.7, "Te2": -0.51}, "mean_basin_volumes_Å3": {"In": 20.3, "Te": 38.9}}, "structure": {"cell": {"a": 4.254, "c": 10.039}, "sites": [["In", "2d", "1/3", "2/3", 0.1958], ["Te", "1a", 0, 0, 0], ["Te", "2d", "1/3", "2/3", 0.6558]], "relaxed_in": "r²SCAN+rVV10", "starting_structure": "a calculated one from the Alexandria database"}, "ground_state": {"method": "r²SCAN+rVV10", "program": "our DFT code", "energy_above_hull_meV_per_atom": 63, "magnetic_order": "none"}, "notes_on_the_results": {"notes": ["The remaining notes are on the crystal's structure and ground state.", "The crystal lies 63 meV per atom above another structure of this formula, one from our own calculations in space group Cc."]}, "run_times": {"this_property": ["Our DFT code, r²SCAN+rVV10 single point with Bader charges (5 atoms, 576 k-points): 22 s on 4 vCPUs (Intel Xeon)."]}}